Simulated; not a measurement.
{"formula": "ScZnSn", "space_group": "P6_3/mmc", "property": "orbital make-up of the electronic states", "method": {"name": "r²SCAN, with Löwdin's projections of the states", "program": "our DFT code", "known_error": "In our tests on 61 crystals, our DFT code and VASP agreed within 0.05 eV on a centre and 1 point on a share nine times in ten, but another choice of orbitals often changes a share by 10 to 60% of itself, and typically moves a centre by 0.1 eV, or by 0.3 for an early metal's d and 0.7 for a metal's p."}, "notes": ["Our DFT code projects the states on free atoms' orbitals, made orthogonal by Löwdin's method, and our own script averages over energy, so counts and shares are approximate.", "A shell's centre is the mean energy of the middle 80% of its filled states, over all its element's atoms, and its marks are the means around their 10% and 90% points. Its count includes its share of the bonds, so a formally empty shell has one too.", "In our tests against measurement (in arXiv:1505.05245 and arXiv:2007.11150), r²SCAN put the d states of Zn and Cd 1.6 to 3.2 eV too high.", "Energies are from the Fermi level, and states are counted down to −17 eV. A shell may have gaps between its marks, so its centre is a mean and needn't be a level. Weight in a distant band can pull a mark far out, and the centre too.", "Densities of states are of both spins, and are converged to about 5%, except beside narrow peaks and in dips. Those at the Fermi level are averaged over about 0.1 eV, so beside a steep edge they take in its tail.", "The rest of the states lies in shells that aren't named, such as most elements' outer s, or in no orbital, as between the atoms. Most metals' empty p shells aren't projected on, so their neighbours' counts and shares take in part of that weight.", "The d shell of Sc is wide enough to take in part of the neighbours' states, so its weight in the filled states and at the Fermi level can be too high.", "These states are calculated without spin–orbit coupling, which would split Sn 5p."], "structure": {"cell": {"a": 4.362, "c": 14.997}, "sites": [["Sc", "2a", 0, 0, 0], ["Sc", "2b", 0, 0, 0.25], ["Zn", "4f", "1/3", "2/3", 0.1631], ["Sn", "4f", "1/3", "2/3", 0.6102]], "relaxed_in": "r²SCAN", "starting_structure": "a calculated one from the Open Quantum Materials Database"}, "values": {"filled_shells": {"Sc 3d": {"electrons_per_atom": 2.0, "centre_eV": -2.08, "lower_mark_eV": -6.2, "upper_mark_eV": -0.6}, "Zn 3d": {"electrons_per_atom": 9.9, "centre_eV": -8.09, "lower_mark_eV": -8.4, "upper_mark_eV": -7.7}, "Sn 5s": {"electrons_per_atom": 1.5, "centre_eV": -8.14, "lower_mark_eV": -9.8, "upper_mark_eV": -4.4}, "Sn 5p": {"electrons_per_atom": 3.6, "centre_eV": -2.94, "lower_mark_eV": -6.2, "upper_mark_eV": -1.2}}, "states_at_the_fermi_level_per_eV_per_atom": 0.18, "mean_states_per_eV_per_atom_in_ranges_from_the_fermi_level": {"−1.5 to 0 eV": 0.36, "−0.3 to 0 eV": 0.15, "0 to 0.3 eV": 0.22, "0 to 1.5 eV": 0.62}, "shares_at_the_fermi_level_percent": {"Sc 3d": 69, "Sn 5p": 12, "Sn 5s": 1, "Zn 3d": 1, "the rest": 16}, "states_at_the_fermi_level_per_eV_per_atom_of_its_element": {"Sc 3d": 0.38, "Zn 3d": 0.005, "Sn 5s": 0.006, "Sn 5p": 0.067}}, "ground_state": {"method": "r²SCAN", "program": "our DFT code", "energy_above_hull_meV_per_atom": 0, "magnetic_order": "none"}, "notes_on_the_results": {"notes": ["Within 1.5 eV of the Fermi level the density of states, per eV and atom and averaged over about 0.1 eV, is highest (1.54) at the upper end of that range. Within 1.5 eV of the Fermi level it is lowest (0.12) at −0.35 eV."]}, "run_times": {"this_property": ["Our DFT code, r²SCAN single point with density of states (12 atoms, 300 k-points, 1,445-point k-mesh for the density of states): 22 s on 16 vCPUs (AMD EPYC)."]}}